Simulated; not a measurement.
{"formula": "NaCrP2O7", "space_group": "P2_1/c", "property": "effective masses", "method": {"name": "r²SCAN+U without spin–orbit coupling or phonons, as the bare bands' conductivity masses, averaged over each edge's carriers at 300 K", "program": "The DFT code and BoltzTraP2 26.3.1"}, "notes": ["A carrier's mass is the harmonic mean over directions.", "The distance to the next band is the least at one k-point, among the states within 0.1 eV of the edge.", "The moments are held in their order, which a real crystal may have lost at 300 K. Another order, even of nearly the same energy, can halve or double a heavy mass.", "Values are capped at 50 mₑ. A heavier mass is only rough, and the interpolation's noise can make it far too light.", "These masses can depend strongly on the U, and with the same U two codes differed by a quarter in one of our tests. Real carriers in such a crystal may hop as small polarons, which are left out.", "Coordinates of k are in the reciprocal axes of the conventional cell.", "The remaining notes are on the crystal's structure and ground state.", "In our tests on oxides, the gap in r²SCAN with a U missed measured ones by 0.5 eV on average, and was about as often too wide as too narrow.", "r²SCAN+U can choose the wrong magnetic order, or give one to a crystal that really has none."], "caution": "Some of these results are doubtful; see the notes after them.", "values": {"electron_mass_mₑ": 6.7, "electron_masses_by_direction_mₑ": {"at 10° from [10−1]": 4.4, "at 6° from [101]": 8.5, "along b": 9.7}, "electron_density_of_states_mass_mₑ": 8.5, "effective_density_of_conduction_states_at_300_K_per_cm3": 6.2e+20, "conduction_bottom_at": "zone-boundary point k = (0.5, 0.5, −0.5)", "distance_to_the_next_conduction_band_of_its_spin_eV": 0.0, "hole_mass_mₑ": 9.8, "hole_masses_by_direction_mₑ": {"along [101]": 3.7, "at 16° from [10−1]": 46, "along b": "over 50"}, "hole_density_of_states_mass_mₑ": 10, "effective_density_of_valence_states_at_300_K_per_cm3": 8.4e+20, "valence_top_at": "zone-boundary point k = (0, 0.5, 0)", "distance_to_the_next_valence_band_of_its_spin_eV": 0.06}, "structure": {"cell": {"a": 7.301, "b": 7.819, "c": 9.499, "beta": 111.74}, "sites": [["Na", "4e", 0.2095, 0.0223, 0.2063], ["Cr", "4e", 0.2412, 0.007, 0.7526], ["P", "4e", 0.1725, 0.7109, 0.9558], ["P", "4e", 0.4253, 0.2457, 0.0444], ["O", "4e", 0.0321, 0.5847, 0.8499], ["O", "4e", 0.1379, 0.6038, 0.4007], ["O", "4e", 0.191, 0.7029, 0.1202], ["O", "4e", 0.3087, 0.2156, 0.8772], ["O", "4e", 0.3145, 0.1334, 0.6064], ["O", "4e", 0.3772, 0.6525, 0.9414], ["O", "4e", 0.4877, 0.0823, 0.1378]], "relaxed_in": "r²SCAN+U (U = 1 eV on Cr)", "starting_structure": "a calculated one from the Materials Project"}, "ground_state": {"method": "r²SCAN+U", "program": "dft", "energy_above_hull_meV_per_atom": 0, "magnetic_order": "antiferromagnetic", "kind_of_order_is_decided_in_this_method": false}, "notes_on_the_results": {"notes": ["Holes, whose edge lies at the zone-boundary point k = (0, 0.5, 0): 3.69 mₑ along [101], 46.3 at 16° from [10−1] and 84 along b, with a harmonic mean of 9.84. Their density-of-states mass, with all bands and valleys, is 10.4 mₑ. At the edge's own wavevector, the next band of its spin lies 0.15 eV lower. Among the states within 0.1 eV of the edge, that vertical distance falls to about 0.06 eV.", "The remaining notes are on the crystal's structure and ground state.", "The magnetic order is undecided, since the lowest states are too close to rank with confidence.", "The gap depends on the order: in r²SCAN+U and on the same k-points, another state, with a net moment of 1.5 μB per formula unit, has a gap that is 0.33 eV narrower."], "on_the_method": {"known_error": "We have no test on magnets or on bands as narrow as its electrons' and holes', whose masses depend strongly on the functional and the U, and whose real carriers often hop as small polarons."}}, "run_times": {"this_property": ["r²SCAN+U single point with band energies, 5 runs (44 atoms, 80 k-points, spin-polarised): from 34 s (bands at 1 k-point) to 3.2 min (bands at 320 k-points) on 16 vCPUs (AMD EPYC), summing to 10 min.", "BoltzTraP2, band interpolation and Boltzmann transport (44 atoms, 20 bands, 330 irreducible k-points): 6 s on 4 vCPUs (Intel Xeon).", "Together these used 2.7 vCPU-hours."]}}